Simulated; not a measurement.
{"formula": "HfZr", "space_group": "Pmma", "property": "Bader charges", "method": {"name": "r²SCAN, with Bader's analysis of the density", "program": "our DFT code", "known_error": "In our tests on over 100 crystals, our DFT code's and VASP's mean charges of an element differed by 0.01 e in the median, and by about 0.3 e at most, in perchlorates, where our DFT code's match a calculation with all the electrons."}, "notes": ["A Bader charge is not an oxidation state: in a salt it's usually smaller, and in an alloy it also counts how the atoms share the space.", "Our own script averages the atoms' charges, and gives any maximum of the density on a bond between two like atoms of a non-metal or metalloid to those atoms.", "Electrons between the atoms, as in an electride, count as an atom's unless the density has a maximum there.", "The values leave out spin–orbit coupling."], "structure": {"cell": {"a": 5.095, "b": 3.224, "c": 5.58}, "sites": [["Hf", "2e", 0.25, 0, 0.1656], ["Zr", "2f", 0.25, 0.5, 0.6684]], "relaxed_in": "r²SCAN", "starting_structure": "a calculated one from the Alexandria database"}, "values": {"mean_charges_e": {"Hf": -0.39, "Zr": 0.39}, "mean_basin_volumes_Å3": {"Hf": 25.2, "Zr": 20.6}}, "ground_state": {"method": "r²SCAN", "program": "our DFT code", "energy_above_hull_meV_per_atom": 32, "magnetic_order": "none"}, "run_times": {"this_property": ["Our DFT code, r²SCAN single point with Bader charges (4 atoms, 2,340 k-points): 48 s on 4 vCPUs (AMD EPYC)."]}}